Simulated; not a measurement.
{"formula": "TaNb2Sb", "space_group": "P4_2/mmc", "property": "Bader charges", "method": {"name": "r²SCAN, with Bader's analysis of the density", "program": "our DFT code", "known_error": "In our tests on over 100 crystals, our DFT code's and VASP's mean charges of an element differed by 0.01 e in the median, and by about 0.3 e at most, in perchlorates, where our DFT code's match a calculation with all the electrons."}, "notes": ["A Bader charge is not an oxidation state: in a salt it's usually smaller, and in an alloy it also counts how the atoms share the space.", "Our own script averages the atoms' charges, and gives any maximum of the density on a bond between two like atoms of a non-metal or metalloid to those atoms.", "Electrons between the atoms, as in an electride, count as an atom's unless the density has a maximum there.", "The values leave out spin–orbit coupling."], "values": {"mean_charges_e": {"Ta": 0.28, "Nb": 0.42, "Sb": -1.11}, "mean_basin_volumes_Å3": {"Ta": 17.6, "Nb": 16.5, "Sb": 22.9}}, "structure": {"cell": {"a": 5.268, "c": 5.294}, "sites": [["Ta", "2e", 0, 0, 0.25], ["Nb", "4k", 0.2493, 0.5, 0.5], ["Sb", "2c", 0, 0.5, 0]], "relaxed_in": "r²SCAN", "starting_structure": "a calculated one from the Open Quantum Materials Database"}, "ground_state": {"method": "r²SCAN", "program": "our DFT code", "energy_above_hull_meV_per_atom": 1, "magnetic_order": "none"}, "run_times": {"this_property": ["Our DFT code, r²SCAN single point with Bader charges (8 atoms, 588 k-points): 21 s on 4 vCPUs (AMD EPYC)."]}}